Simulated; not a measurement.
{"fragment": "Ti(N(CH3)2)2(HCl)NCl", "formula": "TiC4H13N3Cl2", "face": "TiN(100)", "about": "Part of a network of reactions for the thermal atomic layer deposition of TiN on itself. The slab was cut from the crystal at rev-vdW-DF2's lattice (a = 4.230 Å), and is 6.4 Å thick, with its lowest 50% of atoms held and N and Ti outermost. In rev-vdW-DF2 it had the lowest surface energy of 6 endings with the film's own formula, of 6 low-index faces that aren't polar, each in its smallest cell. In rev-vdW-DF2's tests of this slab with Cl, CO and an adatom, a finer k-mesh than the energies' moved an energy of adsorption by up to 0.03 eV (1.4%), a wider cell (where the site was the same) by 0.010 eV (0.5%), and more held layers by 0.12 eV (6.2%), where the percentages are of those energies' mean size. Its low work function can bring the program's warning of density in the vacuum, but 7.5 Å more vacuum moved the energies of NH₃, NH₂ and Br by under 0.001 eV (0.1% of their binding). Vibrations are taken on a rigid slab, so by the reduced mass the stretch of a bond to one of its N, other than H's, can be a quarter or more too low.", "method": "Plane-wave PAW DFT. rev-vdW-DF2 made the structures and vibrations, from starts that learned potentials proposed, and r²SCAN+rVV10, optB88-vdW and RPBE are single points on those structures. optB88-vdW is close kin to rev-vdW-DF2, so their agreement shows little, and RPBE has no dispersion, so it binds large fragments too weakly. A star marks what is adsorbed. Each fragment is alone in its cell on a clean face, where a film that grows is crowded and rough. Energies are electronic, with no zero-point energy unless they say so. The slab is Ti60N60, with its lowest 60 atoms held, in a cell of 1.34 nm² by 25 Å, with a dipole correction. Its k-mesh is 2×2 shifted for structures and 2×2 shifted for energies, which are extrapolated from a Gaussian smearing of 0.2 eV. Each energy had a search for lower electronic states. rev-vdW-DF2's also tested for a magnet, and the other methods have spin only where it found one. Free molecules and solids were relaxed in rev-vdW-DF2 too, in cells and meshes of their own, and each method has one cutoff for them and the slab. Atoms count as bonded within 1.22 times the sum of their covalent radii plus 0.1 Å, and hollows of different stacking aren't told apart. Wavenumbers are with the slab held still, so by the reduced mass the stretch of a bond to one of its atoms is too low, by up to about half where that atom is much the lighter.", "search": "The learned potential PET-MAD relaxed 112 starts, which were made by docking it at random sites. It then tried 96 changes to the lowest. Another learned potential relaxed 144 more starts. DFT relaxed 2 of the proposed structures.", "known_errors": ["Against 9 binding energies of H, O and small molecules on Ru, Rh and Ir, derived from measurements, the mean absolute error was 0.33 eV (29% of the mean size) in rev-vdW-DF2, 0.49 (43%) in r²SCAN+rVV10, 0.33 (29%) in optB88-vdW and 0.29 (25%) in RPBE. In rev-vdW-DF2, all of them were too strong. RPBE's error is mostly that of NH₃ and two alkanes, which it binds too weakly or not at all. In rev-vdW-DF2, 7 differences between them of over 0.2 eV (0.61 on average) were 25% off, and 100% had the right sign. So rev-vdW-DF2 missed our pass mark (0.2 eV and 25%, with differences under 50% off and 85% right in sign). Trends between faces are barely tested. No measured case had a halogen, a precursor or a large ligand, or was on Mo or a compound.", "In all 26 whole reactions that were checked against tabulated enthalpies (of metal halides, carbonyls and RuO₄), all four methods put the way from the gaseous precursor to the film too far uphill, by a mean 1.6 to 1.9 eV a molecule (47% to 57% of the mean size). Their spread doesn't show this error, and how it's shared among the steps is unknown.", "A random 75 early fragments were searched again, about three times as hard and from another seed. In rev-vdW-DF2 that found a state over 0.1 eV lower (3% of a mean formation energy) in 6 of them, by at most 0.8 eV. The larger ones among them had had about 50 to 65 starts on PET-MAD, where later ones have 112."], "first_starts_that_became_something_else_on_PET-MAD": {"Ti(N(CH3)2)2NCl2* + H*": 25, "Ti(N(CH3)2)2NCl* + HCl*": 24, "Ti(N(CH3)2)2(NH)Cl2*": 20, "Ti(N(CH3)2)2(NH)Cl* + Cl*": 12, "others": 25}, "formation_energy_eV": {"reaction": "Ti(solid) + 4 CH4(g) + 3 NH3(g) + 2 HCl(g) → Ti(N(CH3)2)2(HCl)NCl* + 7 H2(g)", "rev-vdW-DF2": -2.01, "r²SCAN+rVV10": -2.33, "optB88-vdW": -2.66, "RPBE": 1.89, "range": "4.55 eV, 205% of their mean size (0.65 eV without RPBE)", "signs": "differ, but only by RPBE's"}, "in_rev-vdW-DF2": {"bonded": "Ti to 1 N and 4 Ti; N to 1 Ti (×3); Cl to 1 Ti", "bonds_to_the_slab_Å": {"Ti1–N(s)": [2.02], "Ti1–Ti(s)": [2.78, 3.02, 3.02, 3.22], "N6–Ti(s)": [2.21], "N15–Ti(s)": [2.21], "Cl22–Ti(s)": [2.6], "N23–Ti(s)": [1.84]}, "own_bonds_Å": {"Ti1–N6": 2.19, "C2–N6": 1.47, "N6–C7": 1.47, "Ti1–N15": 2.19, "C11–N15": 1.47, "N15–C16": 1.47, "Ti1–Cl20": 2.75, "Cl20–H21": 1.34, "Ti1–Cl22": 2.71, "Ti1–N23": 1.76}, "bader_charge_e": -1.23, "bader_charges_e": {"Ti1": 1.83, "C2": 0.3, "N6": -1.14, "C7": 0.3, "C11": 0.3, "N15": -1.14, "C16": 0.3, "Cl20": -0.37, "Cl22": -0.7, "N23": -1.16}, "work_function_eV": {"clean": 3.18, "with_it": 3.75}, "d_band_centre_of_the_bonded_atoms_when_clean_eV": 0.79, "largest_move_of_a_slab_atom_Å": 0.37, "wavenumbers_cm-1": "62 64 82 99 114 119 157 163 166 188 196 197 214 224 250 275 277 279 295 301 306 320 325 333 410 425 441 499 500 502 622 774 907 913 1013 1013 1061 1062 1092 1093 1105 1108 1195 1195 1362 1363 1388 1389 1414 1416 1432 1434 1439 1440 1450 1452 2253 2775 2777 2810 2812 2893 2894 2898 2900 3050 3051 3053 3055", "poses_and_their_eV_above_it_on_the_structures_mesh": [["Ti to 1 N and 4 Ti; N to 1 Ti (×3); Cl to 1 Ti", 0.0], ["Ti to 1 N and 2 Ti; N to 1 Ti (×2); Cl to 1 Ti (×2)", 0.72]], "structure_Å": "Ti1 0.00 0.00 2.10; C2 0.40 3.16 2.79; H3 -0.62 3.31 2.42; H4 0.36 3.10 3.90; H5 1.01 4.05 2.54; N6 1.01 1.95 2.22; C7 2.36 1.87 2.79; H8 2.95 2.78 2.51; H9 2.88 0.97 2.45; H10 2.32 1.85 3.89; C11 -0.54 -2.96 2.79; H12 -1.07 -3.91 2.52; H13 0.50 -3.00 2.45; H14 -0.54 -2.92 3.89; N15 -1.24 -1.80 2.22; C16 -2.60 -1.84 2.79; H17 -3.21 -1.01 2.42; H18 -3.10 -2.80 2.54; H19 -2.56 -1.78 3.90; Cl20 -0.30 0.18 4.83; H21 -1.32 0.79 4.23; Cl22 -2.29 1.38 2.52; N23 1.51 -0.91 2.03; Ti(s) -2.05 1.23 -0.06; Ti(s) 0.97 1.95 0.01; Ti(s) -1.26 -1.77 0.01; Ti(s) 1.74 -1.05 0.20; N(s) -0.16 0.09 0.09"}, "run_times": ["a search for a fragment's poses with the learned potential PET-MAD (143 atoms): 1,753 s on 16 vCPUs (AMD EPYC).", "relaxations with a learned potential, and not DFT (143 atoms): 38 s on one shared H100.", "rev-vdW-DF2 relaxation of a slab, 3 runs (120 to 143 atoms): 53 to 770 s each on 16 vCPUs (AMD EPYC, Intel Xeon).", "rev-vdW-DF2 single point on a slab, with a search for lower electronic states, 3 runs (120 to 143 atoms): 85 to 949 s each on 16 vCPUs (AMD EPYC, Intel Xeon).", "r²SCAN+rVV10 single point on a slab, with a search for lower electronic states, 2 runs (120 to 143 atoms): 276 to 297 s each on 16 vCPUs (Intel Xeon).", "optB88-vdW single point on a slab, with a search for lower electronic states, 2 runs (120 to 143 atoms): 60 to 63 s each on 16 vCPUs (AMD EPYC).", "RPBE single point on a slab, with a search for lower electronic states, 2 runs (120 to 143 atoms): 45 to 116 s each on 16 vCPUs (Intel Xeon).", "rev-vdW-DF2 force constants of an adsorbate by finite differences in the DFT code, 4 runs (143 atoms): 758 to 1,199 s each on 16 vCPUs (AMD EPYC, Intel Xeon)."]}